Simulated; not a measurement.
{"formula": "RbNaSnO3", "space_group": "C2/c", "property": "Mössbauer parameters", "of": {"nucleus": "119Sn"}, "method": {"name": "r²SCAN", "program": "dft", "known_error": "In our tests its isomer shifts missed 27 measured ones by 0.12 mm/s on average, and its splittings were typically a quarter off, and too large for tin(II)."}, "notes": ["The parameters are for atoms at rest. Velocities are for the γ ray of 23.87 keV. The splitting has the sign of eQVzz, for the excited level's tabulated quadrupole moment Q of −132 mb (Stone, IAEA, INDC(NDS)-0833, 2021).", "The isomer shift is against CaSnO₃ or SnO₂, from the density at the nucleus by a straight line that is fitted to the measured shifts of 27 sites. How well it ranks similar crystals hasn't been tested.", "Spin–orbit coupling is left out, which can move the gradients at and beside Sn. In our tests it moved some heavy elements' by next to nothing, and Bi's in Bi₂Se₃ by over half.", "The remaining notes are on the crystal's structure and ground state.", "The gap in r²SCAN is typically 20 to 30% too narrow, by our tests."], "structure": {"cell": {"a": 5.954, "b": 11.531, "c": 5.732, "beta": 97.31}, "sites": [["Rb", "4e", 0, 0.2361, 0.25], ["Na", "4e", 0, 0.9215, 0.25], ["Sn", "4e", 0, 0.5571, 0.25], ["O", "4e", 0, 0.7246, 0.25], ["O", "8f", 0.2204, 0.4751, 0.4971]], "relaxed_in": "r²SCAN", "starting_structure": "a calculated one, made by putting other elements into a structure from the Materials Project or the Crystallography Open Database and relaxing it with the learned potential PET-OMat"}, "values": {"sites": {"Sn": {"isomer_shift_mm_per_s": 0.47, "quadrupole_splitting_mm_per_s": 0.87, "Vzz_1e21_V_per_m2": -9.72, "asymmetry": 0.71, "Vzz_axis": "along b (towards a neighbouring O)"}}}, "ground_state": {"method": "r²SCAN", "program": "dft", "energy_above_hull_meV_per_atom": 37, "magnetic_order": "none"}, "notes_on_the_results": {"notes": ["By Löwdin's projections, Sn's valence shell holds 0.88 s and 1.58 p electrons, of which the p orbital along the axis of Vzz holds 0.54 electrons, and the two across it 0.52 each on average. These counts move charge from anions to cations, so they compare only between sites with like neighbours, and to about 0.03 electron. In our tests an imbalance of under 0.2 electron followed the gradient poorly. In a few test crystals an s electron was worth about +3.6 mm/s of shift, and a p electron −0.4."]}, "run_times": {"this_property": ["r²SCAN single point with electric field gradients (12 atoms, 200 k-points): 25 s on 4 vCPUs (Intel Xeon).", "r²SCAN single point (12 atoms, 200 k-points): 40 s on 4 vCPUs (Intel Xeon).", "Together these used 4.3 vCPU-minutes."]}}